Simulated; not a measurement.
{"formula": "Y6S5", "space_group": "C2/m", "property": "electron–phonon coupling and superconductivity", "method": {"name": "Harmonic phonons and their coupling to the electrons by linear response in r²SCAN, without spin–orbit coupling, and then the isotropic Eliashberg equations, with an assumed μ* of 0.13, the conventional value (arXiv:cond-mat/9604124), which we take at the phonons' root mean square energy", "program": "dft", "known_error": "In our tests on 39 superconductors it gave 0.3 to 5.5 times the measured transition temperature, and typically 1.3 times, on 20 its λ was typically 1.5 times the value inferred from experiment, and a few metals that hardly superconduct, or don't, got transitions of up to 12 K."}, "notes": ["The mesh of phonons stands for a supercell 12 Å wide. The electrons' smearing of 0.4 eV, with which the phonons were calculated, can hide a weak charge-density wave. For the sums over the Fermi surface, the phonons and their coupling were interpolated onto a much denser mesh.", "With an eighth of the points on the mesh for the Fermi surface, λ comes out within 1%, and the transition within 0.1 K. The full mesh's density of states is within 3% of the converged one. The phonons' own mesh wasn't refined. At q = (0, 1, 0), q = (0, 1, 0.5), q = (0.5, 0.5, 0) and q = (0.5, 0.5, −0.5) in the reciprocal axes of the cell that is given, where a distortion would double the primitive cell, the phonons are merely interpolated, so an instability there could be missed.", "A transition temperature of zero means that none was found down to 0.1 K.", "Our own script gets the gap at 0 K, which is Δ and not 2Δ, from the isotropic transition by Mitrović's fit, the coherence length from that gap, and the penetration depth from λ and the plasma energy, as means over directions for a crystal without defects."], "caution": "Some of these results are doubtful; see the notes after them.", "structure": {"cell": {"a": 6.728, "b": 11.633, "c": 6.728, "beta": 109.52}, "sites": [["Y", "4i", 0.2487, 0, 0.7541], ["Y", "8j", 0.2496, 0.1679, 0.2501], ["S", "2a", 0, 0, 0], ["S", "4g", 0, 0.3315, 0], ["S", "4h", 0, 0.1657, 0.5]], "relaxed_in": "r²SCAN", "starting_structure": "a calculated one from the Alexandria database"}, "values": {"electron_phonon_coupling_lambda": 0.39, "lambda_by_the_element_that_moves": {"Y": 0.29, "S": 0.1}, "three_lowest_branches_share_of_lambda_percent": 14, "most_strongly_coupled_share_of_the_zone_that_gives_half_of_lambda_percent": 46, "superconducting_temperature_K": 0.23, "superconducting_temperature_at_other_mu_star_K": {"0.10": 0.58, "0.16": 0}, "superconducting_temperature_anisotropic_K": 0.26, "superconducting_temperature_by_mcmillans_formula_K": 0.26, "superconducting_temperature_by_allen_and_dynes_formula_K": 0.27, "superconducting_gap_meV": 0.035, "london_penetration_depth_nm": 82, "coherence_length_nm": 1700, "sommerfeld_coefficient_with_phonon_enhancement_mJ_per_K2_per_mol_of_formula_units": 15, "states_of_both_spins_at_fermi_level_per_eV_per_atom": 0.42, "plasma_energy_eV": 2.8, "root_mean_square_fermi_speed_1e6_m_per_s": 0.4, "coupling_weighted_logarithmic_mean_phonon_energy_meV": 17, "coupling_weighted_root_mean_square_phonon_energy_meV": 21, "lambda_times_mean_square_phonon_energy_meV2": 160, "phonon_energy_below_which_half_of_lambda_lies_meV": 15, "highest_phonon_energy_meV": 39}, "ground_state": {"method": "r²SCAN", "program": "dft", "energy_above_hull_meV_per_atom": 0, "magnetic_order": "none"}, "notes_on_the_results": {"notes": ["The anisotropic transition temperature is from equations that let the gap vary over the Fermi surface, and follow the density of states away from the Fermi level. At a quarter of that temperature, the middle 90% of the states at the Fermi level have gaps of 0.028 to 0.047 meV, a spread of 49% of their mean. With a transition under 1 K, that spread is unsure, and isn't among the values."]}, "run_times": {"this_property": ["r²SCAN single point (11 atoms, 36 k-points): 4 s on 4 vCPUs (AMD EPYC).", "r²SCAN single point (11 atoms, 448 k-points): 12 s on 16 vCPUs (Intel Xeon).", "r²SCAN relaxation (11 atoms, 180 k-points, 4 steps): 10 s on 16 vCPUs (Intel Xeon).", "r²SCAN DFPT electron–phonon coupling with its ground state, Boltzmann resistivity and Eliashberg equations (11 atoms, 162 k-points, 6-point q-mesh, 3,072-point fine k- and q-mesh): 46 min on 60 vCPUs (Intel Xeon).", "Together these used 46 vCPU-hours."]}}